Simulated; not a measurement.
{"formula": "Ba10As4O3", "space_group": "I4/mmm", "property": "relaxed structure and formation energy", "method": {"name": "r²SCAN+rVV10", "program": "dft"}, "notes": ["The hull is built from a list of measured and predicted phases of these elements, in the same method. Most of those were relaxed by a learned potential and then loosely by DFT, which in a few left the potential's cell as it was.", "The states at the Fermi level are averaged over about 0.1 eV.", "A label such as Ba1 counts that element's sites, in the structure's order.", "The formation energy is relative to bcc Ba, grey As and O₂ molecules.", "Our list of phases has no other structure of this formula, so none was compared."], "structure": {"cell": {"a": 5.236, "c": 37.802}, "sites": [["Ba", "4c", 0, 0.5, 0], ["Ba", "4e", 0, 0, 0.0698], ["Ba", "4e", 0, 0, 0.217], ["Ba", "8g", 0, 0.5, 0.1401], ["As", "4e", 0, 0, 0.3032], ["As", "4e", 0, 0, 0.4322], ["O", "2a", 0, 0, 0], ["O", "4e", 0, 0, 0.1424]], "relaxed_in": "r²SCAN+rVV10", "before_relaxation": {"source": "a calculated one from the Alexandria database", "space_group": "I4/mmm", "cell": {"a": 5.342, "c": 38.423}, "sites": [["Ba", "4c", 0, 0.5, 0], ["Ba", "4e", 0, 0, 0.0702], ["Ba", "4e", 0, 0, 0.218], ["Ba", "8g", 0, 0.5, 0.1415], ["As", "4e", 0, 0, 0.3032], ["As", "4e", 0, 0, 0.4323], ["O", "2a", 0, 0, 0], ["O", "4e", 0, 0, 0.1424]]}}, "values": {"formation_energy_eV_per_atom": -1.76, "energy_above_hull_meV_per_atom": 61, "cohesive_energy_eV_per_atom": 4.29, "band_gap_eV": 0.0, "states_at_fermi_level_per_eV_per_atom": 0.45, "unenhanced_sommerfeld_coefficient_mJ_per_K2_per_mol_of_atoms": 1.05, "density_g_per_cm3": 5.51, "volume_Å3_per_atom": 30.48, "magnetic_order": "none", "dimensions_of_bonding": 3, "is_polar": false, "nearest_neighbours_Å": {"Ba–O": 2.62, "Ba–As": 3.26}, "neighbours": {"Ba1": "2 O at 2.62 Å (180° apart) and 4 As at 3.66 Å [BaO₂As₄ octahedron]", "Ba2": "2 O at 2.64 and 2.75 Å (180° apart), 4 As at 3.70 Å and 8 Ba (4 at 3.72 and 4 at 3.73 Å) [BaO₂As₄ octahedron, uneven bonds]", "Ba3": "1 O at 2.82 Å and 5 As (1 at 3.26 and 4 at 3.78 Å) [BaOAs₅ octahedron, uneven bonds, angles 78 to 102°]", "Ba4": "2 O at 2.62 Å (176° apart), 4 As (2 at 3.38 and 2 at 3.79 Å) and 6 Ba (4 at 3.70 and 2 at 3.73 Å) [BaO₂As₄ octahedron, uneven bonds, angles 86 to 101°]", "As1": "9 Ba (1 at 3.26, 4 at 3.38 and 4 at 3.78 Å)", "As2": "12 Ba (4 at 3.66, 4 at 3.70 and 4 at 3.79 Å)", "O1": "6 Ba (4 at 2.62 and 2 at 2.64 Å)", "O2": "6 Ba (4 at 2.62, 1 at 2.75 and 1 at 2.82 Å)"}, "lowest_mixture_of_other_formulas": [{"formula": "Ba4As2O", "space_group": "I4mm", "share_of_atoms": 0.824, "formation_energy_eV_per_atom": -1.807, "structure_is_by_analogy": true}, {"formula": "BaO", "space_group": "Fm-3m", "share_of_atoms": 0.118, "formation_energy_eV_per_atom": -2.831, "structure_is_from": "the Materials Project"}, {"formula": "Ba", "share_of_atoms": 0.059}], "energy_above_that_mixture_meV_per_atom": 61}, "notes_on_the_results": {"notes": ["DFT reaches this structure both by itself and after a learned potential has taken the relaxation's first steps. No distortion of lower symmetry was looked for, except any that an order of spins or orbitals brings, so the crystal may be unstable against one.", "Through their 4 As and 2 O, Ba1 and Ba2 each share faces with 8 Ba, edges with 4 Ba, and corners with 22 Ba (Ba–O/As–Ba 118 to 180°). Through its 5 As and 1 O, Ba3 shares faces with 4 Ba, edges with 8 Ba, and corners with 17 Ba (Ba–O/As–Ba 129 to 180°). Through its 4 As and 2 O, Ba4 shares faces with 8 Ba, edges with 3 Ba, and corners with 18 Ba (Ba–O/As–Ba 118 to 178°).", "No moments survive from a start with parallel spins."], "on_the_method": {"known_error": "On compounds with a large volume per atom in our tests, it missed measured formation enthalpies by 0.06 eV per atom and volumes by 1.7% on average. Its competing phases and elements may have used any of our builds. Put on one zero, their energies agreed within 0.13 meV per atom in nine of ten, but about one magnetic run in fifty ended in another state."}}, "run_times": {"relaxation_and_ground_state": ["The learned potential PET-MAD, first guess at the structure, which DFT may not use (17 atoms): 13 s on 4 vCPUs (AMD EPYC).", "r²SCAN+rVV10 single point, 3 runs (17 atoms): from 10 s (81 k-points, light settings) to 18 s (25 k-points, spin-polarised) on 4 vCPUs (AMD EPYC), summing to 44 s.", "r²SCAN+rVV10 single point, 2 runs (17 atoms): 12 s (81 k-points, spin-polarised, light settings) and 13 s (200 k-points) on 16 vCPUs (Intel Xeon).", "r²SCAN+rVV10 relaxation, 2 runs (17 atoms): 9 s (81 k-points, 6 steps) and 12 s (25 k-points, 5 steps) on 16 vCPUs (AMD EPYC).", "r²SCAN+rVV10 single point with band energies (17 atoms, 128 k-points, bands at 60 k-points): 14 s on 16 vCPUs (AMD EPYC).", "Together these used 20 vCPU-minutes."]}}